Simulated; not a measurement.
{"formula": "C16H14O4S", "space_group": "P-1", "property": "band gap", "method": {"name": "HSE06, without phonons or spin–orbit coupling, but for the values that name the coupling", "program": "dft", "known_error": ""}, "notes": ["Coordinates of k are in the reciprocal axes of the conventional cell."], "values": {"band_gap_eV": 3.93, "gap_type": "indirect, but nearly direct", "valence_top_at": "zone-boundary point k = (0.5, 0, 0)", "conduction_bottom_at": "zone-boundary point k = (0, 0, 0.5)", "least_direct_gap_eV": 3.96, "least_direct_gap_at": "zone-boundary point k = (0, 0.5, 0.5)", "band_gap_with_spin_orbit_eV": 3.93}, "structure": {"cell": {"a": 7.69, "b": 8.995, "c": 10.356, "alpha": 83.99, "beta": 79.55, "gamma": 90.02}, "sites": [["C", "2i", 0.0181, 0.4409, 0.3321], ["C", "2i", 0.0183, 0.4509, 0.1859], ["C", "2i", 0.2114, 0.1594, 0.9607], ["C", "2i", 0.2183, 0.9127, 0.4615], ["C", "2i", 0.2559, 0.9297, 0.5858], ["C", "2i", 0.2791, 0.5917, 0.832], ["C", "2i", 0.2871, 0.897, 0.9872], ["C", "2i", 0.2893, 0.112, 0.8421], ["C", "2i", 0.3009, 0.8035, 0.3883], ["C", "2i", 0.3322, 0.96, 0.8574], ["C", "2i", 0.3421, 0.7456, 0.0043], ["C", "2i", 0.3803, 0.84, 0.6365], ["C", "2i", 0.4141, 0.7015, 0.8626], ["C", "2i", 0.4288, 0.8522, 0.77], ["C", "2i", 0.4246, 0.7124, 0.4386], ["C", "2i", 0.466, 0.7323, 0.5607], ["H", "2i", 0.0044, 0.4356, 0.8548], ["H", "2i", 0.0397, 0.3264, 0.3713], ["H", "2i", 0.1251, 0.5123, 0.3487], ["H", "2i", 0.1067, 0.5216, 0.6142], ["H", "2i", 0.1411, 0.4107, 0.1328], ["H", "2i", 0.1234, 0.9852, 0.4221], ["H", "2i", 0.168, 0.2707, 0.9777], ["H", "2i", 0.1874, 1.0133, 0.6431], ["H", "2i", 0.2714, 0.7876, 0.2922], ["H", "2i", 0.3163, 0.1865, 0.7518], ["H", "2i", 0.4348, 0.4744, 0.1287], ["H", "2i", 0.4353, 0.3368, 0.4009], ["H", "2i", 0.4298, 0.1181, 0.2471], ["H", "2i", 0.4902, 0.6276, 0.3811], ["O", "2i", 0.118, 0.6475, 0.8428], ["O", "2i", 0.3179, 0.4665, 0.8064], ["O", "2i", 0.3402, 0.661, 0.1049], ["O", "2i", 0.4219, 0.3651, 0.1451], ["S", "2i", 0.1902, 0.0227, 0.0905]], "relaxed_in": "r²SCAN+rVV10", "starting_structure": "a measured one from the Crystallography Open Database"}, "ground_state": {"method": "r²SCAN+rVV10", "program": "dft", "energy_above_hull_meV_per_atom": 212, "band_gap_eV": 3.02, "magnetic_order": "none"}, "notes_on_the_results": {"notes": ["Spin–orbit coupling doesn't change the gap in r²SCAN on this structure, and so is taken not to change HSE06's."]}, "run_times": {"this_property": ["HSE06 single point with band energies (70 atoms, 12 k-points, bands at 6 k-points): 49 s on 32 vCPUs (Intel Xeon).", "r²SCAN single point, 2 runs (70 atoms): 11 s (18 k-points) and 12 s (60 k-points) on 16 vCPUs.", "r²SCAN single point with band energies, 2 runs (70 atoms, 18 k-points): 14 s (bands at 66 k-points) and 16 s (bands at 14 k-points) on 16 vCPUs.", "r²SCAN+SOC single point with band energies (70 atoms, 18 k-points, with a search for the band edges over many further k-points): 18 s on 16 vCPUs (AMD EPYC).", "Together these used 45 vCPU-minutes.", "Of these, the runs added for a study of the band edges with spin–orbit coupling (methods run: r²SCAN, r²SCAN+SOC) used 19 vCPU-minutes.", "A calculation may also rest on runs that weren't added for it."]}}